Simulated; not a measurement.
{"formula": "TlPb2PuBr8", "space_group": "P2/m", "property": "Bader charges", "method": {"name": "r²SCAN+U (U = 1 eV on Pu), with Bader's analysis of the density", "program": "our DFT code", "known_error": "In our tests on over 100 crystals, our DFT code's and VASP's mean charges of an element differed by 0.01 e in the median, and by about 0.3 e at most, in perchlorates, where our DFT code's match a calculation with all the electrons."}, "notes": ["Sites are numbered by element in the order of the structure's list, and are given only where an element's atoms differ by 0.05 e or more.", "A Bader charge is not an oxidation state: in a salt it's usually smaller, and in an alloy it also counts how the atoms share the space.", "Our own script averages the atoms' charges, and gives any maximum of the density on a bond between two like atoms of a non-metal or metalloid to those atoms.", "The values leave out spin–orbit coupling.", "The remaining notes are on the crystal's structure and ground state.", "With spin–orbit coupling a gap in r²SCAN+U is usually too narrow, so it needn't be nearer the real one than the gap without.", "r²SCAN+U can choose the wrong magnetic order, or give one to a crystal that really has none."], "caution": "The crystal's structure or ground state is in some doubt; see the notes after the results.", "structure": {"cell": {"a": 6.921, "b": 9.202, "c": 7.185, "beta": 90.63}, "sites": [["Tl", "1a", 0, 0, 0], ["Pb", "2l", 0.5, 0.2467, 0.5], ["Pu", "1b", 0, 0.5, 0], ["Br", "2m", 0.2636, 0, 0.6286], ["Br", "2n", 0.2393, 0.5, 0.6686], ["Br", "4o", 0.2506, 0.2777, 0.1505]], "relaxed_in": "r²SCAN+U (U = 1 eV on Pu)", "starting_structure": "a calculated one from the Alexandria database"}, "values": {"mean_charges_e": {"Tl": 0.71, "Pb": 1.24, "Pu": 1.96, "Br": -0.64}, "charges_of_unlike_sites_e": {"Br1": -0.6, "Br2": -0.66, "Br3": -0.65}, "mean_basin_volumes_Å3": {"Tl": 32.8, "Pb": 26.5, "Pu": 21.8, "Br": 41.9}}, "ground_state": {"method": "r²SCAN+U", "program": "our DFT code", "energy_above_hull_meV_per_atom": 43, "magnetic_order": "ferromagnetic", "kind_of_order_is_decided_in_this_method": false}, "notes_on_the_results": {"notes": ["The basins leave out 3% of the cell, where the density is under 0.001 electrons per bohr³.", "The remaining notes are on the crystal's structure and ground state.", "The ground state's moments on plutonium are the spins alone, without the orbital moments that spin–orbit coupling brings. The real moments on plutonium, and their order, may be quite different, or they may vanish.", "The magnetic order is undecided, since the lowest states are too close to rank with confidence.", "The gap depends on the order: in r²SCAN+U and on the same k-points, another state, with opposed spins and no net moment, has a gap that is 0.07 eV wider.", "An order of the f orbitals strains the crystal by up to 0.4% and shifts atoms by up to 0.02 Å, which is averaged out in the structure that is given."]}, "run_times": {"this_property": ["Our DFT code, r²SCAN+U single point with Bader charges (12 atoms, 96 k-points, spin-polarised): 83 s on 16 vCPUs (Intel Xeon)."]}}